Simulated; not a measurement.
{"formula": "NaCu(SO4)F", "space_group": "C2/c", "property": "magnetic ground state among collinear orders", "method": {"name": "r²SCAN+U (U = 3 eV on Cu)", "program": "dft", "known_error": "It can choose the wrong order, or give one to a crystal that really has none, and on three antiferromagnets of divalent Cu in our tests, r²SCAN with a U made the strongest coupling 1.3 to 1.9 times the measured one. Its competing phases and elements may have used one too. Put on one zero, their energies agreed within 0.13 meV per atom in nine of ten, but about one magnetic run in fifty ended in another state."}, "notes": ["The moments are spins alone, and a site's is that within a sphere whose radius is about 0.4 of its atom's shortest bond.", "A label such as O1 counts that element's sites, in the structure's order.", "In our tests on ten oxides and oxychlorides of divalent Cu, the gap in r²SCAN with a U missed measured ones by 0.4 eV on average, and was from 1.0 too narrow to 0.4 too wide."], "caution": "Some of these results are doubtful; see the notes after them.", "structure": {"cell": {"a": 6.757, "b": 8.529, "c": 6.852, "beta": 110.08}, "sites": [["Na", "4e", 0, 0.3495, 0.25], ["Cu", "4a", 0, 0, 0], ["S", "4e", 0, 0.6963, 0.25], ["O", "8f", 0.1139, 0.2009, 0.6452], ["O", "8f", 0.1511, 0.4031, 0.9063], ["F", "4e", 0, 0.0929, 0.25]], "relaxed_in": "r²SCAN+U (U = 3 eV on Cu)", "starting_structure": "a calculated one from the Materials Project"}, "values": {"magnetic_order": "antiferromagnetic", "kind_of_order_is_decided_in_this_method": true, "net_moment_μB_per_formula_unit": 0.0, "site_moments_μB": {"Cu": [0.77, -0.77], "O1": [0.04, -0.04]}, "list_of_orders": [{"order": "the ground state's order (spins opposed in all of the Cu–Cu pairs at 3.43 Å and none at 5.44 Å)", "energy_meV_per_magnetic_atom": -16.2}, {"order": "spins opposed in all of the Cu–Cu pairs at 3.43 Å and half at 5.44 Å", "energy_meV_per_magnetic_atom": -16.2}, {"order": "spins opposed in all of the Cu–Cu pairs at 3.43 Å and all at 5.44 Å", "energy_meV_per_magnetic_atom": -16.1}, {"order": "spins opposed in half of the Cu–Cu pairs at 3.43 Å and none at 5.44 Å", "energy_meV_per_magnetic_atom": -8.1}, {"order": "parallel spins", "energy_meV_per_magnetic_atom": 0}]}, "ground_state": {"method": "r²SCAN+U", "program": "dft", "energy_above_hull_meV_per_atom": 0}, "notes_on_the_results": {"notes": ["By their coarse meshes of k-points, the list's energies can be several meV off.", "Spins are opposed in all of the Cu–Cu pairs at 3.43 Å. The spins form alternating (001) layers, 3.2 Å apart.", "This is the lowest state found from ten collinear starts. The list's distances and energies, per Cu, are from rougher runs with fewer k-points, on the structure relaxed from parallel spins. With the full k-points, and relaxed only where that promised a gain, this state lies 16.3 meV per Cu below parallel spins. Relaxing this order promised next to no gain, so its structure is the one to which the parallel start relaxed. The list leaves out further states, from −8.0 up.", "The electrons with a U may settle in several states, and this is the lowest that a search found in this cell."]}}